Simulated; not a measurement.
{"formula": "TlOsH2Br8", "space_group": "C2/m", "property": "band gap", "method": {"name": "HSE06, without phonons or spin–orbit coupling", "program": "dft", "known_error": "In our one test on a magnet of a 4d or 5d metal HSE06's gap was about 2 eV wider than the measured one, and in 44 magnetic insulators of 3d metals it missed by 0.7 eV on average."}, "notes": ["Whether the gap is direct is judged in the zone of the magnetic cell, which is twice as large as the crystal's primitive cell and folds its bands.", "Spin–orbit coupling, which is left out, may change this gap.", "The remaining notes are on the crystal's structure and ground state.", "The magnetic orders were compared without spin–orbit coupling, which is strong on Os, and can change which is lowest.", "r²SCAN+rVV10 can choose the wrong magnetic order, or give one to a crystal that really has none."], "values": {"band_gap_eV": 1.11, "gap_type": "indirect", "least_direct_gap_eV": 1.24, "band_gap_with_spin_orbit_eV": null}, "structure": {"cell": {"a": 10.64, "b": 7.278, "c": 8.748, "beta": 99.06}, "sites": [["Tl", "2a", 0, 0, 0], ["Os", "2c", 0, 0, 0.5], ["H", "4i", 0.2818, 0, 0.7828], ["Br", "4i", 0.2323, 0, 0.5133], ["Br", "4i", 0.3151, 0, 0.9509], ["Br", "8j", 0.0188, 0.2422, 0.6999]], "relaxed_in": "r²SCAN+rVV10", "starting_structure": "a calculated one from the Alexandria database"}, "ground_state": {"method": "r²SCAN+rVV10", "program": "dft", "energy_above_hull_meV_per_atom": 19, "band_gap_eV": 0.53, "band_gap_with_spin_orbit_eV": 0.46, "magnetic_order": "antiferromagnetic"}, "notes_on_the_results": {"notes": ["HSE06 with spin–orbit coupling isn't set up here for magnets. The change that the coupling makes in r²SCAN+rVV10 would leave a gap of 1.04 eV, but what it does to this partly filled shell there needn't hold in HSE06.", "The remaining notes are on the crystal's structure and ground state.", "The crystal's relaxation began in space group P-1 with 12 atoms in the primitive cell, and ended within 0.03 Å of the higher symmetry of space group C2/m."]}, "run_times": {"this_property": ["HSE06 single point with band energies (24 atoms, 12 k-points, bands at 10 k-points, spin-polarised): 84 s on 32 vCPUs (Intel Xeon)."]}}